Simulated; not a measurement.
{"formula": "Ba5ZrN4F2", "space_group": "Amm2", "property": "Seebeck coefficient against doping and temperature", "of": {"carriers": "electrons"}, "method": {"name": "Boltzmann equation at a constant relaxation time, on HSE06's bands with spin–orbit coupling, as our own script fitted them to its levels and r²SCAN's", "program": "The DFT code and BoltzTraP2 26.3.1", "known_error": "In our only tests with gaps over 1 eV in r²SCAN, on three oxides and TiCoSb, whose gaps reach 2.2 eV, it fell short of all 14 measured coefficients, typically by a third."}, "notes": ["BoltzTraP2 interpolated the bands from 123 k-points that symmetry leaves distinct, and misses further points near the edges by about 2 meV.", "Each mass is that of one parabolic band with as many electrons and the same conductivity or Seebeck coefficient.", "The values without an axis are for grains of all orientations side by side.", "While one sign of carrier conducts, the coefficient depends on how the relaxation time changes with energy, and not on its length. The second set of values has scattering in proportion to the density of states, which in doped crystals missed measurements by more, nearly always falling short, and sometimes had the wrong sign.", "The highest power factor is sought among the dopings of 10¹⁷ to 10²¹ per cm³ that give the coefficient the carriers' own sign, and leave the Fermi level within 0.5 eV of the gap.", "Doping only moves the Fermi level in the static crystal's bands, which is crude at 10²¹ per cm³. Phonon drag and polarons are left out, and whether the crystal can be so doped or so heated isn't calculated.", "The remaining notes are on the crystal's structure and ground state.", "The gap in r²SCAN is typically 20 to 30% too narrow, by our tests."], "caution": "Some of these results are doubtful; see the notes after them.", "values": {"net_doping_per_cm3": [1e+18, 1e+19, 1e+20, 1e+21], "seebeck_coefficient_microvolt_per_K": {"300 K": [-426, -234, -82, -22], "600 K": [-519, -323, -145, -42], "900 K": [-576, -378, -192, -59]}, "seebeck_coefficient_with_scattering_by_density_of_states_microvolt_per_K": {"300 K": [-372, -184, -48, -1], "600 K": [-462, -267, -95, -4], "900 K": [-514, -318, -133, -10]}, "seebeck_coefficient_by_axis_microvolt_per_K": {"a": {"300 K": [-425, -232, -80, -16], "600 K": [-515, -319, -140, -26], "900 K": [-568, -370, -183, -37]}, "b": {"300 K": [-427, -235, -83, -22], "600 K": [-521, -325, -148, -42], "900 K": [-578, -381, -195, -60]}, "c": {"300 K": [-426, -234, -83, -30], "600 K": [-521, -326, -150, -59], "900 K": [-584, -387, -202, -84]}}, "conductivity_over_relaxation_time_1e18_per_ohm_m_s": {"300 K": [0.048, 0.48, 4.4, 28], "600 K": [0.044, 0.44, 4.1, 27], "900 K": [0.04, 0.4, 3.8, 26]}, "conductivity_over_relaxation_time_by_axis_1e18_per_ohm_m_s": {"a": {"300 K": [0.053, 0.52, 4.7, 25], "600 K": [0.048, 0.47, 4.3, 24], "900 K": [0.042, 0.42, 3.9, 22]}, "b": {"300 K": [0.065, 0.64, 6.0, 40], "600 K": [0.06, 0.6, 5.7, 39], "900 K": [0.056, 0.55, 5.3, 37]}, "c": {"300 K": [0.027, 0.27, 2.4, 19], "600 K": [0.025, 0.25, 2.3, 19], "900 K": [0.023, 0.23, 2.2, 19]}}, "undoped_seebeck_coefficient_microvolt_per_K": {"900 K": -434}, "undoped_seebeck_coefficient_with_scattering_by_density_of_states_microvolt_per_K": {"900 K": -905}, "undoped_seebeck_coefficient_by_axis_microvolt_per_K": {"a": {"900 K": -858}, "b": {"900 K": -436}, "c": {"900 K": 18}}, "undoped_conductivity_over_relaxation_time_1e18_per_ohm_m_s": {"900 K": 8.3e-05}, "undoped_conductivity_over_relaxation_time_by_axis_1e18_per_ohm_m_s": {"a": {"900 K": 7e-05}, "b": {"900 K": 0.00012}, "c": {"900 K": 6.5e-05}}, "undoped_carriers_of_each_sign_per_cm3": {"900 K": 1500000000000000.0}, "fermi_level_above_the_conduction_band_bottom_eV": {"300 K": [-0.06, 0.0, 0.12, 0.46], "600 K": [-0.18, -0.06, 0.1, 0.45], "900 K": [-0.33, -0.15, 0.06, 0.43]}, "conductivity_mass_in_electron_masses": {"300 K": [0.59, 0.59, 0.65, 1.0], "600 K": [0.64, 0.64, 0.69, 1.0], "900 K": [0.7, 0.7, 0.74, 1.1]}, "seebeck_mass_in_electron_masses": {"300 K": [0.59, 0.59, 0.62, 0.73], "600 K": [0.61, 0.61, 0.63, 0.7], "900 K": [0.63, 0.63, 0.64, 0.67]}, "highest_power_factor_over_relaxation_time_1e10_W_per_m_K2_s": {"300 K": 3.2, "600 K": 8.7, "900 K": 15}, "doping_at_that_power_factor_per_cm3": {"300 K": 4e+19, "600 K": 1e+20, "900 K": 2e+20}, "seebeck_coefficient_at_that_power_factor_microvolt_per_K": {"300 K": -136, "600 K": -140, "900 K": -146}, "gap_of_these_bands_eV": 1.81}, "structure": {"cell": {"a": 7.802, "b": 10.595, "c": 6.431}, "sites": [["Ba", "2a", 0, 0, 0], ["Ba", "8f", 0.2785, 0.1802, 0.4903], ["Zr", "2b", 0.5, 0, 0.0132], ["N", "4c", 0.2805, 0, 0.2041], ["N", "4e", 0.5, 0.1608, 0.8215], ["F", "4d", 0, 0.2116, 0.7641]], "relaxed_in": "r²SCAN", "starting_structure": "a calculated one from the Alexandria database"}, "ground_state": {"method": "r²SCAN", "program": "dft", "energy_above_hull_meV_per_atom": 35, "magnetic_order": "none"}, "notes_on_the_results": {"notes": ["The bands are r²SCAN's, corrected by a fit to HSE06's own levels at 38 k-points. Near the edges the fit misses a point that is left out of it by about 8 meV, on average.", "The bands have a gap of 1.81 eV, against a gap of 1.28 eV in r²SCAN with spin–orbit coupling.", "Within 0.3 eV of their bottom, the conduction bands have minima at Γ (one valley).", "The undoped values hang on the gap, and the coefficient above all on the assumption that electrons and holes have the same relaxation time. At 900 K they hold only for a perfect crystal, since a real one's defects can outnumber so few carriers. At 900 K the coefficient can be tens of μV/K off, since the sums count no state over 18 kT from the Fermi level. At 300 and 600 K the gap is too wide for the sums to give them."]}, "run_times": {"this_property": ["r²SCAN+SOC single point with band energies, 6 runs (12 atoms, 45 k-points): from 11 s (bands at 34 k-points) to 35 s (bands at 79 k-points) on 16 vCPUs, summing to 2.0 min.", "Gaussian-process model of a hybrid's correction to the bands, 3 runs: 1 s each on 4 vCPUs (AMD EPYC), summing to 3 s.", "HSE06+SOC single point with band energies, 2 runs (12 atoms, 3×3×3 k-mesh, light settings): 77 s (bands at 12 k-points) and 2.3 min (bands at 18 k-points) on 16 vCPUs (AMD EPYC).", "BoltzTraP2, band interpolation and Boltzmann transport (12 atoms, 16 bands, 123 irreducible k-points): 4 s on 4 vCPUs (AMD EPYC).", "BoltzTraP2, band interpolation and search for valleys (12 atoms, 16 bands, 123 irreducible k-points): 2 s on 4 vCPUs (AMD EPYC).", "Together these used 90 vCPU-minutes."]}}